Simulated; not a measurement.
{"material": "IrGe on GaN(0001)", "family": "contacts to nitride semiconductors", "design": {"semiconductor": "GaN", "face": "(0001)", "contact": "IrGe"}, "name": "IrGe on GaN(0001)", "semiconductor": "GaN", "semiconductor_face": "(0001)", "contact": "IrGe", "contact_structure": "MnP type", "contact_space_group": "Pnma", "spin": "none, so any magnetic order is left out", "terminating_element": null, "segregated_element": null, "method": "Periodic cells of alternating semiconductor and contact, each with two interfaces and its own orientation of the contact, which takes the strain. The learned potential PET-MAD chose each cell's endings and arrangement. Our DFT code then relaxed all but the semiconductor's middle in r²SCAN (PAW, 480 eV). A barrier joins r²SCAN's Fermi level to the bulk's HSE06 band edges through the electrostatic potential in that middle, with spin–orbit coupling in the valence edge. It is the named face's, and the interface energy is the mean of that face's and the opposite one's. The interface energy is against the bulk semiconductor and the strained contact, whose strain energy is the learned potential's, at the chemical potentials given, which are in the middle of any range that is left free, and against the pure element for any added atoms. That with no reservoir has each cell at the potentials that favour it least, of those that the two crystals allow. A relaxation has settled once its forces are under 0.12 eV/Å and the next step promises under 0.03 eV, or once they are under 0.35 eV/Å and two steps have gained under 0.03 eV.", "check_against_measurements": {"summary": "This method failed its comparison with measurements on such contacts. Against published electron barriers of 13 contacts on GaN and AlN, it was 1.16 eV off (root mean square), though studies of n-type and p-type layers differ by more than that among themselves. Within one study, the difference between two contacts was 1.00 eV off, which is worse than the 0.42 eV of predicting none. AlGaN₂, BN, most compounds and interface energies are unchecked. That comparison came before the search was made to favour stoichiometric faces, and a rerun of most of its cases was still worse than predicting none. The calculated gaps of GaN and AlN are 3.15 and 5.61 eV, against a measured 3.43 (Liu et al., MRS Proceedings) and 6.02 (Physical Review B 82, 075208, 2010). So these values are this method's, and aren't known to be a real contact's.", "properties": {}}, "notes": ["on this polar face the barrier is rough, as the potential's slope in the semiconductor's middle is followed in a straight line to the face", "every interface is clean and at 0 K; the search lets the outer 3 to 4 Å of each crystal mix, which for a reactive metal can take up most or all of the contact, as that may be only 11 Å thick", "the search is short and can miss the lowest arrangement, and the barriers have no image lowering or band bending", "the k-mesh is shifted to leave out the zone's centre, so states at a band's very edge aren't sampled; a negative barrier means that the Fermi level lies in the band, and its size is rough", "VASP supplied the band edges' small steps from the k-mesh to the true extrema, and the spin–orbit shift", "in choosing the cells, any more or less N than a stoichiometric face has was priced at whichever end of the semiconductor's range of chemical potentials favours it least", "the search could add or remove outer atoms, so the element that meets the contact needn't be the one that usually ends this face"], "electron_barrier_eV": 1.3, "hole_barrier_eV": 1.85, "hse06_band_gap_eV": 3.15, "interface_energy_J_per_m2": 1.56, "interface_energy_with_no_reservoir_J_per_m2": 1.68, "values_are": "means over the cells", "cells_without_a_result": 0, "barrier_standard_error_eV": 0.51, "barrier_standard_error_is": "from these cells' scatter", "chemical_potentials_against_the_elements_eV": {"Ga": -0.65, "N": -0.65, "Ir": -0.33, "Ge": -0.33}, "cells": [{"contact_face": "(010)", "contact_strains_percent": [1.5, -0.8], "area_angstrom2": 35.2, "formula": "Ga36Ge16Ir16N36", "electron_barrier_eV": 1.81, "hole_barrier_eV": 1.34, "interface_energy_J_per_m2": 1.41, "rough_electron_barrier_at_the_opposite_face_eV": 0.94, "k_mesh": [6, 4, 1], "largest_force_eV_per_angstrom": 0.109, "relaxation_settled": true, "thickest_mixed_layer_angstrom": 0.0, "contact_atoms": 32, "contact_atoms_over_3.6_angstrom_from_the_semiconductors": 24, "structure_from_the_learned_potential": {"lattice_angstrom": [[0.0, 5.523, 0.0], [-6.377, 0.0, 0.0], [-1.587, 0.684, 37.912]], "species": ["Ge", "Ge", "Ir", "Ir", "Ir", "Ir", "Ge", "Ge", "N", "N", "N", "N", "Ga", "Ga", "Ga", "Ga", "N", "N", "N", "N", "Ga", "Ga", "Ga", "Ga", "N", "N", "N", "N", "Ga", "Ga", "Ga", "Ga", "N", "N", "N", "N", "Ga", "Ga", "Ga", "Ga", "N", "N", "N", "N", "Ga", "Ga", "Ga", "Ga", "N", "N", "N", "N", "Ga", "Ga", "Ga", "Ga", "N", "N", "N", "N", "Ga", "Ga", "Ga", "Ga", "N", "N", "N", "N", "Ga", "Ga", "Ga", "Ga", "N", "N", "N", "N", "Ga", "Ga", "Ga", "Ga", "Ge", "Ge", "Ir", "Ir", "Ir", "Ir", "Ge", "Ge", "Ir", "Ir", "Ge", "Ge", "Ge", "Ge", "Ir", "Ir", "Ir", "Ir", "Ge", "Ge", "Ge", "Ge", "Ir", "Ir"], "cartesian_positions_angstrom": [[-1.992, 1.597, -14.326], [-5.97, 4.357, -14.326], [-4.21, 0.613, -14.215], [-3.752, 3.376, -14.213], [-0.421, 0.437, -12.756], [-1.163, 3.198, -12.754], [-2.758, 5.115, -12.551], [-5.204, 2.353, -12.551], [-3.182, 5.476, -10.709], [-4.779, 2.714, -10.709], [-0.047, 0.047, -10.687], [-1.537, 2.809, -10.684], [-4.821, 4.603, -10.13], [-3.14, 1.842, -10.13], [-1.571, 4.604, -9.977], [-0.013, 1.842, -9.977], [-4.79, 4.601, -8.156], [-3.176, 1.84, -8.156], [-1.593, 4.604, -8.055], [-6.372, 1.842, -8.055], [-3.203, 0.007, -7.475], [-4.763, 2.768, -7.475], [-6.364, 5.516, -7.44], [-1.601, 2.755, -7.441], [-3.193, 0.005, -5.523], [-4.775, 2.766, -5.523], [0.005, -0.004, -5.5], [-1.596, 2.757, -5.501], [-4.777, 4.602, -4.863], [0.007, 1.842, -4.868], [-1.598, 4.604, -4.868], [-3.19, 1.84, -4.863], [-4.783, 4.602, -2.917], [0.0, 1.841, -2.917], [-1.594, 4.602, -2.917], [-3.188, 1.841, -2.917], [-3.188, 0.0, -2.277], [-4.783, 2.761, -2.277], [0.0, 0.0, -2.277], [-1.594, 2.761, -2.277], [-3.188, 0.0, -0.32], [-4.783, 2.761, -0.32], [0.0, 0.0, -0.32], [-1.594, 2.761, -0.32], [-4.783, 4.602, 0.32], [0.0, 1.841, 0.32], [-1.594, 4.602, 0.32], [-3.188, 1.841, 0.32], [-4.783, 4.602, 2.277], [0.0, 1.841, 2.277], [-1.594, 4.602, 2.277], [-3.188, 1.841, 2.277], [-3.188, 0.0, 2.917], [-4.783, 2.761, 2.917], [0.0, 0.0, 2.917], [-1.594, 2.761, 2.917], [-3.189, 0.002, 4.872], [-4.78, 2.758, 4.872], [-0.005, -0.004, 4.872], [-1.596, 2.763, 4.872], [-4.783, 4.603, 5.501], [-0.002, 1.841, 5.5], [-1.6, 4.601, 5.516], [-3.185, 1.84, 5.516], [-6.377, 1.842, 7.448], [-4.788, 4.604, 7.448], [-1.606, 4.599, 7.478], [-3.182, 1.838, 7.478], [-4.789, 2.767, 8.089], [-6.376, 0.007, 8.09], [-3.21, 5.516, 8.112], [-1.578, 2.755, 8.113], [-4.778, 2.768, 10.017], [-0.014, 0.007, 10.018], [-3.237, 5.514, 10.087], [-1.554, 2.752, 10.088], [-3.185, 1.852, 10.656], [-1.608, 4.614, 10.658], [-4.849, 4.583, 10.782], [-6.318, 1.822, 10.784], [-1.193, 5.065, 13.04], [-3.581, 2.305, 13.046], [-5.247, 4.138, 13.27], [-5.902, 1.375, 13.272], [-2.136, 1.212, 14.786], [-2.629, 3.974, 14.786], [-4.391, 0.21, 14.86], [-0.373, 2.974, 14.863], [-5.836, 1.26, 16.571], [-5.304, 4.022, 16.575], [-3.487, 2.337, 16.583], [-1.278, 5.099, 16.582], [-4.447, 0.197, 18.346], [-0.315, 2.957, 18.348], [-2.129, 1.271, 18.373], [-2.632, 4.032, 18.372], [-5.826, 1.23, 20.118], [-5.312, 3.992, 20.117], [-3.485, 2.314, 20.157], [-1.277, 5.074, 20.155], [-4.464, 0.182, 21.881], [-0.293, 2.943, 21.883], [-2.069, 1.242, 21.973], [-2.689, 4.004, 21.974]]}, "structure_relaxed_in_r2scan": {"lattice_angstrom": [[0.0, 5.523, 0.0], [-6.377, 0.0, 0.0], [-1.587, 0.69, 37.889]], "species": ["Ge", "Ge", "Ir", "Ir", "Ir", "Ir", "Ge", "Ge", "N", "N", "N", "N", "Ga", "Ga", "Ga", "Ga", "N", "N", "N", "N", "Ga", "Ga", "Ga", "Ga", "N", "N", "N", "N", "Ga", "Ga", "Ga", "Ga", "N", "N", "N", "N", "Ga", "Ga", "Ga", "Ga", "N", "N", "N", "N", "Ga", "Ga", "Ga", "Ga", "N", "N", "N", "N", "Ga", "Ga", "Ga", "Ga", "N", "N", "N", "N", "Ga", "Ga", "Ga", "Ga", "N", "N", "N", "N", "Ga", "Ga", "Ga", "Ga", "N", "N", "N", "N", "Ga", "Ga", "Ga", "Ga", "Ge", "Ge", "Ir", "Ir", "Ir", "Ir", "Ge", "Ge", "Ir", "Ir", "Ge", "Ge", "Ge", "Ge", "Ir", "Ir", "Ir", "Ir", "Ge", "Ge", "Ge", "Ge", "Ir", "Ir"], "cartesian_positions_angstrom": [[-1.974, 1.599, -14.332], [-5.994, 4.36, -14.332], [-4.228, 0.665, -14.228], [-3.74, 3.426, -14.228], [-0.396, 0.432, -12.728], [-1.195, 3.193, -12.728], [-2.781, 5.127, -12.572], [-5.187, 2.365, -12.572], [-3.184, 5.472, -10.712], [-4.784, 2.711, -10.712], [-0.05, 0.039, -10.652], [-1.541, 2.8, -10.652], [-4.825, 4.601, -10.137], [-3.143, 1.84, -10.137], [-1.58, 4.598, -9.978], [-0.012, 1.837, -9.978], [-4.789, 4.599, -8.152], [-3.179, 1.838, -8.152], [-1.598, 4.605, -8.046], [-6.371, 1.843, -8.047], [-3.205, 0.006, -7.476], [-4.764, 2.767, -7.476], [-6.366, 5.515, -7.445], [-1.603, 2.754, -7.445], [-3.195, 0.005, -5.519], [-4.774, 2.766, -5.519], [0.005, -0.003, -5.499], [-1.598, 2.759, -5.499], [-4.78, 4.602, -4.864], [0.005, 1.844, -4.871], [-1.598, 4.605, -4.871], [-3.19, 1.841, -4.864], [-4.783, 4.602, -2.917], [0.0, 1.841, -2.917], [-1.594, 4.602, -2.917], [-3.188, 1.841, -2.917], [-3.188, 0.0, -2.277], [-4.783, 2.761, -2.277], [0.0, 0.0, -2.277], [-1.594, 2.761, -2.277], [-3.188, 0.0, -0.32], [-4.783, 2.761, -0.32], [0.0, 0.0, -0.32], [-1.594, 2.761, -0.32], [-4.783, 4.602, 0.32], [0.0, 1.841, 0.32], [-1.594, 4.602, 0.32], [-3.188, 1.841, 0.32], [-4.783, 4.602, 2.277], [0.0, 1.841, 2.277], [-1.594, 4.602, 2.277], [-3.188, 1.841, 2.277], [-3.188, 0.0, 2.917], [-4.783, 2.761, 2.917], [0.0, 0.0, 2.917], [-1.594, 2.761, 2.917], [-3.188, 0.003, 4.864], [-4.779, 2.761, 4.863], [-0.005, 0.0, 4.863], [-1.596, 2.765, 4.864], [-4.783, 4.606, 5.501], [-0.001, 1.845, 5.501], [-1.599, 4.603, 5.518], [-3.184, 1.842, 5.518], [-6.374, 1.846, 7.439], [-4.787, 4.607, 7.439], [-1.605, 4.601, 7.471], [-3.179, 1.84, 7.471], [-4.786, 2.771, 8.089], [-6.374, 0.009, 8.089], [-3.21, 5.517, 8.115], [-1.574, 2.756, 8.115], [-4.774, 2.779, 10.011], [-0.008, 0.018, 10.011], [-3.237, 5.521, 10.086], [-1.546, 2.76, 10.086], [-3.178, 1.866, 10.656], [-1.605, 4.628, 10.656], [-4.851, 4.595, 10.792], [-6.309, 1.834, 10.792], [-1.196, 5.049, 13.064], [-3.578, 2.289, 13.064], [-5.231, 4.139, 13.268], [-5.922, 1.378, 13.266], [-2.136, 1.18, 14.807], [-2.636, 3.941, 14.807], [-4.408, 0.205, 14.89], [-0.364, 2.965, 14.892], [-5.862, 1.24, 16.587], [-5.284, 4.001, 16.586], [-3.48, 2.322, 16.626], [-1.29, 5.082, 16.625], [-4.457, 0.213, 18.354], [-0.31, 2.974, 18.355], [-2.084, 1.26, 18.383], [-2.683, 4.021, 18.385], [-5.866, 1.245, 20.117], [-5.277, 4.007, 20.117], [-3.494, 2.297, 20.144], [-1.271, 5.059, 20.144], [-4.462, 0.2, 21.838], [-0.304, 2.961, 21.838], [-2.064, 1.244, 21.944], [-2.702, 4.004, 21.943]]}}, {"contact_face": "(100)", "contact_strains_percent": [3.0, 1.5], "area_angstrom2": 70.4, "formula": "Ga72Ge31Ir25N72", "electron_barrier_eV": 0.79, "hole_barrier_eV": 2.36, "interface_energy_J_per_m2": 1.71, "rough_electron_barrier_at_the_opposite_face_eV": 0.75, "k_mesh": [4, 2, 1], "largest_force_eV_per_angstrom": 0.08, "relaxation_settled": true, "thickest_mixed_layer_angstrom": 0.0, "contact_atoms": 56, "contact_atoms_over_3.6_angstrom_from_the_semiconductors": 40, "structure_from_the_learned_potential": {"lattice_angstrom": [[6.377, 0.0, 0.0], [0.0, 11.045, 0.0], [-3.454, 4.019, 37.157]], "species": ["Ge", "Ge", "Ge", "Ir", "Ir", "Ir", "Ir", "Ir", "Ge", "Ge", "Ge", "Ge", "Ge", "Ge", "Ge", "N", "N", "N", "N", "N", "N", "N", "N", "Ga", "Ga", "Ga", "Ga", "Ga", "Ga", "Ga", "Ga", "N", "N", "N", "N", "N", "N", "N", "N", "Ga", "Ga", "Ga", "Ga", "Ga", "Ga", "Ga", "Ga", "N", "N", "N", "N", "N", "N", "N", "N", "Ga", "Ga", "Ga", "Ga", "Ga", "Ga", "Ga", "Ga", "N", "N", "N", "N", "N", "N", "N", "N", "Ga", "Ga", "Ga", "Ga", "Ga", "Ga", "Ga", "Ga", "N", "N", "N", "N", "N", "N", "N", "N", "Ga", "Ga", "Ga", "Ga", "Ga", "Ga", "Ga", "Ga", "N", "N", "N", "N", "N", "N", "N", "N", "Ga", "Ga", "Ga", "Ga", "Ga", "Ga", "Ga", "Ga", "N", "N", "N", "N", "N", "N", "N", "N", "Ga", "Ga", "Ga", "Ga", "Ga", "Ga", "Ga", "Ga", "N", "N", "N", "N", "N", "N", "N", "N", "Ga", "Ga", "Ga", "Ga", "Ga", "Ga", "Ga", "Ga", "N", "N", "N", "N", "N", "N", "N", "Ga", "N", "Ga", "Ga", "Ga", "Ga", "Ga", "Ga", "Ga", "Ir", "Ir", "Ge", "Ge", "Ge", "Ge", "Ge", "Ge", "Ir", "Ir", "Ir", "Ir", "Ir", "Ir", "Ge", "Ge", "Ge", "Ge", "Ge", "Ge", "Ir", "Ir", "Ir", "Ir", "Ir", "Ir", "Ge", "Ge", "Ge", "Ge", "Ge", "Ge", "Ir", "Ir", "Ir", "Ir", "Ir", "Ir", "Ge", "Ge", "Ge"], "cartesian_positions_angstrom": [[2.222, 11.041, -15.324], [2.297, 7.176, -15.066], [2.276, 3.869, -15.068], [3.379, 9.203, -14.094], [3.372, 1.848, -14.078], [0.005, 7.383, -14.072], [-0.017, 3.646, -14.075], [4.01, 5.529, -13.933], [1.337, 2.168, -12.706], [1.347, 8.851, -12.697], [3.919, 0.004, -12.609], [-0.028, 5.516, -12.611], [4.562, 7.808, -12.582], [4.536, 3.248, -12.57], [0.073, 11.03, -12.436], [1.57, 2.689, -10.784], [1.582, 8.352, -10.766], [3.307, 11.043, -10.732], [4.757, 8.204, -10.716], [4.75, 2.85, -10.708], [-0.001, 5.522, -10.714], [3.163, 5.523, -10.673], [0.039, 0.0, -10.514], [1.631, 4.568, -10.137], [3.114, 7.31, -10.07], [3.184, 1.844, -10.072], [0.032, 7.374, -10.068], [4.722, 4.691, -10.008], [6.346, 1.88, -10.022], [1.683, 10.15, -10.017], [4.825, 10.059, -9.998], [1.584, 4.582, -8.151], [3.19, 1.841, -8.127], [0.011, 7.366, -8.127], [3.172, 7.374, -8.113], [6.361, 1.857, -8.091], [4.788, 4.615, -8.079], [1.63, 10.133, -8.084], [4.794, 10.099, -8.075], [3.167, 5.523, -7.477], [0.016, 5.518, -7.464], [0.015, 0.004, -7.46], [1.592, 2.767, -7.46], [4.778, 8.258, -7.449], [1.598, 8.29, -7.445], [4.773, 2.776, -7.446], [3.212, 0.008, -7.437], [0.005, 0.001, -5.516], [3.197, 11.049, -5.503], [1.596, 2.76, -5.516], [6.382, 5.524, -5.518], [4.78, 2.763, -5.508], [3.182, 5.523, -5.522], [1.592, 8.286, -5.507], [4.784, 8.276, -5.509], [4.791, 10.121, -4.864], [1.598, 10.128, -4.862], [6.377, 1.842, -4.865], [4.781, 4.609, -4.87], [3.189, 1.845, -4.859], [1.595, 4.602, -4.864], [6.379, 7.36, -4.861], [3.186, 7.359, -4.864], [4.783, 10.125, -2.917], [1.594, 10.125, -2.917], [6.377, 1.841, -2.917], [4.783, 4.602, -2.917], [3.188, 1.841, -2.917], [1.594, 4.602, -2.917], [6.377, 7.363, -2.917], [3.188, 7.363, -2.917], [0.0, 0.0, -2.277], [3.188, 11.045, -2.277], [1.594, 2.761, -2.277], [6.377, 5.522, -2.277], [4.783, 2.761, -2.277], [3.188, 5.522, -2.277], [1.594, 8.284, -2.277], [4.783, 8.284, -2.277], [0.0, 0.0, -0.32], [3.188, 11.045, -0.32], [1.594, 2.761, -0.32], [6.377, 5.522, -0.32], [4.783, 2.761, -0.32], [3.188, 5.522, -0.32], [1.594, 8.284, -0.32], [4.783, 8.284, -0.32], [4.783, 10.125, 0.32], [1.594, 10.125, 0.32], [6.377, 1.841, 0.32], [4.783, 4.602, 0.32], [3.188, 1.841, 0.32], [1.594, 4.602, 0.32], [6.377, 7.363, 0.32], [3.188, 7.363, 0.32], [4.783, 10.125, 2.277], [1.594, 10.125, 2.277], [6.377, 1.841, 2.277], [4.783, 4.602, 2.277], [3.188, 1.841, 2.277], [1.594, 4.602, 2.277], [6.377, 7.363, 2.277], [3.188, 7.363, 2.277], [0.0, 0.0, 2.917], [3.188, 11.045, 2.917], [1.594, 2.761, 2.917], [6.377, 5.522, 2.917], [4.783, 2.761, 2.917], [3.188, 5.522, 2.917], [1.594, 8.284, 2.917], [4.783, 8.284, 2.917], [-0.01, -0.006, 4.896], [3.189, 11.04, 4.897], [1.59, 2.752, 4.879], [6.377, 5.534, 4.866], [4.784, 2.752, 4.878], [3.189, 5.531, 4.87], [1.594, 8.285, 4.883], [4.785, 8.286, 4.876], [4.778, 10.106, 5.528], [1.589, 10.12, 5.507], [6.376, 1.834, 5.51], [4.787, 4.604, 5.469], [3.188, 1.842, 5.499], [1.592, 4.606, 5.471], [6.373, 7.372, 5.512], [3.195, 7.375, 5.509], [1.587, 4.604, 7.414], [4.793, 4.6, 7.41], [3.202, 7.383, 7.473], [1.58, 10.124, 7.486], [3.188, 1.85, 7.484], [4.767, 10.086, 7.528], [6.372, 7.378, 7.478], [-0.001, 1.83, 7.508], [3.173, 0.003, 8.061], [0.001, 5.525, 8.048], [3.191, 5.52, 8.014], [4.782, 2.796, 8.061], [-0.02, 11.02, 8.096], [1.599, 8.272, 8.107], [4.788, 8.235, 8.212], [1.596, 2.8, 8.068], [3.201, 5.482, 9.901], [0.004, 5.499, 9.964], [3.195, 0.024, 10.037], [4.809, 2.818, 10.072], [1.61, 8.291, 10.058], [6.328, 11.021, 10.114], [1.581, 2.818, 10.078], [0.007, 1.844, 10.491], [4.821, 8.174, 10.284], [6.55, 7.216, 10.836], [4.742, 10.059, 10.738], [3.198, 1.959, 10.645], [4.788, 4.7, 10.682], [1.547, 10.081, 10.699], [1.607, 4.696, 10.73], [3.11, 7.219, 10.815], [2.992, 0.163, 12.308], [1.883, 6.044, 12.835], [4.334, 5.543, 13.023], [4.028, 2.175, 13.397], [4.089, 9.424, 13.476], [1.069, 0.336, 13.81], [0.954, 4.018, 13.872], [0.863, 7.822, 13.997], [6.072, 2.161, 14.708], [6.053, 9.662, 14.852], [3.33, 4.128, 14.793], [3.337, 7.564, 14.852], [5.957, 5.85, 14.845], [3.456, 0.332, 14.985], [2.047, 2.194, 15.94], [1.916, 5.846, 15.988], [2.067, 9.501, 15.961], [5.254, 0.356, 16.654], [5.14, 4.029, 16.55], [5.179, 7.676, 16.579], [0.146, 2.245, 17.552], [0.118, 5.832, 17.644], [0.174, 9.497, 17.619], [2.85, 0.308, 17.652], [2.778, 4.013, 17.623], [2.829, 7.696, 17.622], [4.15, 2.18, 18.65], [4.148, 5.845, 18.658], [4.177, 9.524, 18.698], [1.001, 0.338, 19.27], [0.894, 4.017, 19.328], [1.0, 7.684, 19.292], [-0.388, 2.091, 20.339], [-0.4, 5.94, 20.383], [-0.334, 9.538, 20.384], [3.353, 0.385, 20.39], [3.231, 4.025, 20.413], [3.341, 7.65, 20.37], [1.969, 2.191, 21.434], [1.964, 5.84, 21.443], [2.05, 9.541, 21.298]]}, "structure_relaxed_in_r2scan": {"lattice_angstrom": [[6.377, 0.0, 0.0], [0.0, 11.045, 0.0], [-3.483, 4.041, 37.123]], "species": ["Ge", "Ge", "Ge", "Ir", "Ir", "Ir", "Ir", "Ir", "Ge", "Ge", "Ge", "Ge", "Ge", "Ge", "Ge", "N", "N", "N", "N", "N", "N", "N", "N", "Ga", "Ga", "Ga", "Ga", "Ga", "Ga", "Ga", "Ga", "N", "N", "N", "N", "N", "N", "N", "N", "Ga", "Ga", "Ga", "Ga", "Ga", "Ga", "Ga", "Ga", "N", "N", "N", "N", "N", "N", "N", "N", "Ga", "Ga", "Ga", "Ga", "Ga", "Ga", "Ga", "Ga", "N", "N", "N", "N", "N", "N", "N", "N", "Ga", "Ga", "Ga", "Ga", "Ga", "Ga", "Ga", "Ga", "N", "N", "N", "N", "N", "N", "N", "N", "Ga", "Ga", "Ga", "Ga", "Ga", "Ga", "Ga", "Ga", "N", "N", "N", "N", "N", "N", "N", "N", "Ga", "Ga", "Ga", "Ga", "Ga", "Ga", "Ga", "Ga", "N", "N", "N", "N", "N", "N", "N", "N", "Ga", "Ga", "Ga", "Ga", "Ga", "Ga", "Ga", "Ga", "N", "N", "N", "N", "N", "N", "N", "N", "Ga", "Ga", "Ga", "Ga", "Ga", "Ga", "Ga", "Ga", "N", "N", "N", "N", "N", "N", "N", "Ga", "N", "Ga", "Ga", "Ga", "Ga", "Ga", "Ga", "Ga", "Ir", "Ir", "Ge", "Ge", "Ge", "Ge", "Ge", "Ge", "Ir", "Ir", "Ir", "Ir", "Ir", "Ir", "Ge", "Ge", "Ge", "Ge", "Ge", "Ge", "Ir", "Ir", "Ir", "Ir", "Ir", "Ir", "Ge", "Ge", "Ge", "Ge", "Ge", "Ge", "Ir", "Ir", "Ir", "Ir", "Ir", "Ir", "Ge", "Ge", "Ge"], "cartesian_positions_angstrom": [[2.206, 11.036, -15.363], [2.332, 7.147, -15.089], [2.33, 3.906, -15.081], [3.322, 9.208, -14.076], [3.312, 1.83, -14.044], [0.065, 7.375, -14.057], [0.06, 3.668, -14.054], [3.979, 5.524, -13.874], [1.32, 2.165, -12.687], [1.331, 8.871, -12.692], [3.898, -0.006, -12.616], [-0.026, 5.522, -12.606], [4.594, 7.85, -12.617], [4.583, 3.207, -12.608], [0.066, 11.04, -12.404], [1.561, 2.677, -10.763], [1.57, 8.368, -10.758], [3.306, 11.041, -10.718], [4.76, 8.217, -10.721], [4.753, 2.839, -10.709], [-0.004, 5.526, -10.704], [3.156, 5.523, -10.677], [0.034, 0.003, -10.473], [1.625, 4.565, -10.151], [3.114, 7.318, -10.102], [3.188, 1.843, -10.081], [0.025, 7.379, -10.076], [4.719, 4.683, -10.031], [6.34, 1.882, -10.002], [1.68, 10.152, -10.002], [4.818, 10.06, -9.988], [1.579, 4.579, -8.148], [3.188, 1.84, -8.12], [0.008, 7.366, -8.123], [3.17, 7.374, -8.121], [6.357, 1.858, -8.069], [4.782, 4.614, -8.085], [1.63, 10.133, -8.066], [4.791, 10.098, -8.06], [3.163, 5.524, -7.495], [0.01, 5.516, -7.476], [0.012, 0.001, -7.46], [1.592, 2.767, -7.462], [4.774, 8.253, -7.454], [1.598, 8.285, -7.45], [4.767, 2.78, -7.447], [3.211, 0.009, -7.434], [0.004, 0.002, -5.508], [3.197, 11.051, -5.494], [1.596, 2.762, -5.51], [6.379, 5.525, -5.518], [4.777, 2.767, -5.501], [3.18, 5.525, -5.527], [1.591, 8.286, -5.503], [4.782, 8.276, -5.505], [4.789, 10.121, -4.868], [1.597, 10.128, -4.867], [6.375, 1.844, -4.87], [4.778, 4.612, -4.876], [3.187, 1.847, -4.861], [1.594, 4.604, -4.872], [6.377, 7.36, -4.867], [3.184, 7.359, -4.869], [4.783, 10.125, -2.917], [1.594, 10.125, -2.917], [6.377, 1.841, -2.917], [4.783, 4.602, -2.917], [3.188, 1.841, -2.917], [1.594, 4.602, -2.917], [6.377, 7.363, -2.917], [3.188, 7.363, -2.917], [0.0, 0.0, -2.277], [3.188, 11.045, -2.277], [1.594, 2.761, -2.277], [6.377, 5.522, -2.277], [4.783, 2.761, -2.277], [3.188, 5.522, -2.277], [1.594, 8.284, -2.277], [4.783, 8.284, -2.277], [0.0, 0.0, -0.32], [3.188, 11.045, -0.32], [1.594, 2.761, -0.32], [6.377, 5.522, -0.32], [4.783, 2.761, -0.32], [3.188, 5.522, -0.32], [1.594, 8.284, -0.32], [4.783, 8.284, -0.32], [4.783, 10.125, 0.32], [1.594, 10.125, 0.32], [6.377, 1.841, 0.32], [4.783, 4.602, 0.32], [3.188, 1.841, 0.32], [1.594, 4.602, 0.32], [6.377, 7.363, 0.32], [3.188, 7.363, 0.32], [4.783, 10.125, 2.277], [1.594, 10.125, 2.277], [6.377, 1.841, 2.277], [4.783, 4.602, 2.277], [3.188, 1.841, 2.277], [1.594, 4.602, 2.277], [6.377, 7.363, 2.277], [3.188, 7.363, 2.277], [0.0, 0.0, 2.917], [3.188, 11.045, 2.917], [1.594, 2.761, 2.917], [6.377, 5.522, 2.917], [4.783, 2.761, 2.917], [3.188, 5.522, 2.917], [1.594, 8.284, 2.917], [4.783, 8.284, 2.917], [-0.003, -0.008, 4.888], [3.197, 11.039, 4.891], [1.597, 2.749, 4.868], [6.385, 5.534, 4.858], [4.792, 2.748, 4.868], [3.196, 5.53, 4.862], [1.601, 8.286, 4.876], [4.791, 8.287, 4.869], [4.787, 10.105, 5.541], [1.595, 10.12, 5.519], [6.384, 1.831, 5.519], [4.795, 4.6, 5.471], [3.194, 1.841, 5.509], [1.598, 4.6, 5.475], [6.38, 7.373, 5.518], [3.203, 7.375, 5.516], [1.601, 4.594, 7.403], [4.807, 4.591, 7.394], [3.216, 7.378, 7.467], [1.594, 10.121, 7.484], [3.2, 1.848, 7.479], [4.783, 10.083, 7.528], [6.387, 7.376, 7.47], [0.015, 1.823, 7.497], [3.19, 0.001, 8.081], [0.014, 5.519, 8.053], [3.206, 5.509, 8.02], [4.8, 2.789, 8.076], [-0.004, 11.017, 8.122], [1.614, 8.265, 8.126], [4.805, 8.223, 8.234], [1.607, 2.795, 8.094], [3.224, 5.467, 9.892], [0.025, 5.495, 9.95], [3.219, 0.027, 10.029], [4.837, 2.806, 10.057], [1.639, 8.28, 10.069], [6.36, 11.016, 10.135], [1.598, 2.815, 10.09], [0.028, 1.841, 10.558], [4.841, 8.166, 10.282], [6.583, 7.196, 10.884], [4.765, 10.047, 10.759], [3.224, 1.969, 10.667], [4.815, 4.694, 10.687], [1.592, 10.076, 10.709], [1.625, 4.709, 10.75], [3.13, 7.192, 10.836], [3.057, 0.166, 12.286], [1.861, 6.07, 12.834], [4.323, 5.504, 12.99], [3.988, 2.245, 13.39], [4.058, 9.385, 13.469], [1.101, 0.368, 13.796], [0.915, 4.049, 13.883], [0.811, 7.832, 14.02], [6.065, 2.153, 14.645], [6.052, 9.737, 14.776], [3.275, 4.186, 14.792], [3.273, 7.567, 14.855], [5.904, 5.872, 14.823], [3.474, 0.352, 14.955], [2.046, 2.219, 15.934], [1.855, 5.875, 16.033], [2.086, 9.528, 15.955], [5.237, 0.377, 16.654], [5.078, 4.062, 16.569], [5.123, 7.704, 16.583], [0.124, 2.276, 17.516], [0.052, 5.857, 17.654], [0.167, 9.527, 17.537], [2.814, 0.348, 17.636], [2.711, 4.019, 17.664], [2.772, 7.709, 17.644], [4.124, 2.21, 18.615], [4.088, 5.861, 18.635], [4.148, 9.544, 18.626], [0.968, 0.363, 19.227], [0.789, 4.039, 19.326], [0.948, 7.713, 19.272], [-0.46, 2.076, 20.349], [-0.491, 6.007, 20.411], [-0.373, 9.567, 20.308], [3.36, 0.355, 20.374], [3.121, 4.045, 20.432], [3.347, 7.724, 20.381], [1.939, 2.153, 21.372], [1.927, 5.922, 21.387], [1.988, 9.571, 21.277]]}}], "notes_on_the_results": {"notes": ["the search could add or remove atoms at the chemical potentials given, as if from a reservoir, and the interface energy includes what that gained; had the two crystals been their only source, with pure elements left over, the same cells would give 1.68 J/m², or less if those elements reacted in turn"]}, "run_times": ["structure search with the learned potential PET-MAD, 2 runs (104 to 200 atoms): 841 to 1,091 s each on 16 vCPUs (AMD EPYC).", "r²SCAN relaxation in our DFT code, 2 runs (104 to 200 atoms): 57 to 465 s each on 16 vCPUs (AMD EPYC).", "r²SCAN single point in our DFT code (104 atoms): 508 s on 16 vCPUs (Intel Xeon).", "r²SCAN single point in our DFT code (200 atoms): 208 s on 16 vCPUs (AMD EPYC)."]}